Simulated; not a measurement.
{"material": "amorphous Al₀.₈Lu₀.₂O₁.₅ on Si", "family": "amorphous insulators on silicon, germanium and other cubic channels", "design": {"channel": "Si", "host": "Al", "guest": "Lu", "share": 0.2, "nitrogen": 0}, "what": "one periodic stack of amorphous Al₀.₈Lu₀.₂O₁.₅ and Si(001), with two interfaces", "formula": "Al40Lu10O91Si88", "method": "A stack is periodic, with two abrupt interfaces on Si(001), and has no native oxide, interlayer, hydrogen or fixed charge. The insulator has just enough extra anions to take the electrons of the faces' cut bonds. The insulator was melted and quenched between the faces by the learned potential PET-MAD, with every mass set to 25 u, under restraints that keep the channel whole, its back bonds free of anions, the anions apart and the film unpolarised. Then r²SCAN relaxed it for up to about eight steps at one k-point, with the channel's inner planes held, and lined up the two sides by the potentials at their atoms. The insulator's edges are medians over 6 cells of the glass alone, which PET-MAD quenched and r²SCAN relaxed. They are from PBE0 with 1/ε∞ of exact exchange, in one snapshot of PET-MAD's zero-point and 300 K vibrations. The channel's edges are HSE06's at r²SCAN's lattice, with the valence edge raised as spin–orbit coupling raises r²SCAN's. The code is our DFT code, but for the channel's lattice and spin–orbit shift and the glass's ε∞, which are VASP's.", "check_against_measurements": {"summary": "This method failed its check, against internal photoemission from one group on 12 channels and photoemission from seven groups on silicon. Between channels, a change in the insulator's conduction edge over the channel's valence edge was 0.68 eV off (root mean square), where 0.5 was allowed and predicting no change gives 0.70. A change of insulator was 0.69 eV off for electrons, against 0.64, and 0.87 for holes, against 0.92. Without silica, both were about twice as far off as predicting no change. Against internal photoemission, the conduction edges of insulators other than silica lay 0.5 eV too low on silicon, on average, and 0.5 eV too high on germanium. Barriers for holes were 0.7 eV too high on average, and Al₂O₃'s and HfO₂'s on silicon 0.9 to 2.3 eV too high. Nine of the alloy channels weren't compared, SiGe among them. The channel's gap, which the barrier for electrons subtracts, is unchecked, as are the density, the permittivity and the bonds.", "properties": {}}, "caveats": ["The potential feels no long-range field, and it sets where the ions near the interface end up, and so the interface's dipole. Melting eight pairs again in r²SCAN moved their mean barriers by up to 0.7 eV, and the standard errors leave that out.", "A stack has a gap if r²SCAN gives it over 0.3 eV at its one k-point. The others are averaged in, and the mean is unsound if they are the majority.", "By our own rule, a cell is partly crystallised if its cations' strongest Bragg peak is over half a perfect crystal's. Glassy ones have 0.15 to 0.4 of it, and some lie between.", "The hybrid's gaps of these glasses can miss those of real films by about 2 eV either way. Silica's is 9.9 eV against a measured 8.9 (Afanas'ev and Stesmans, 2000)."], "why_null": "On silicon, melts by this potential put the conduction edges of Al₂O₃, AlN and ZrO₂ 0.9 to 1.7 eV below those from internal photoemission, so such melts' barriers are left null where the cations are mostly Al or mostly Zr.", "against_photoemission": "This very pair wasn't compared. In the check's Al₂O₃ on Si, the insulator's conduction edge over the channel's valence edge is 1.37 eV below the median of 4 series of measurements (whose values span 0.6 eV), and the barrier for holes is 1.87 eV above the median of 6 series of measurements (whose values span 1.0 eV). This design may miss by another amount.", "this_stack": {"electron_barrier_ev": null, "hole_barrier_ev": null, "r2scan_gap_at_one_k_point_ev": 0.492}, "mean_of_all_stacks": {"electron_barrier_ev": null, "hole_barrier_ev": null, "percent_with_a_gap": 80.0}, "partly_crystallised": false, "strongest_bragg_peak_of_the_cations": 0.273, "mean_atom_of_the_channel_faces": {"bonds_to_insulator_anions": 1.938, "bonds_to_insulator_cations": 0.062, "bonds_along_the_face": 0.0, "share_with_under_four_bonds": 0.062}, "largest_force_left_ev_angstrom": 0.039, "quench_ps": 13.8, "structure_from_learned_potential": {"lattice_angstrom": [[10.88, 0.0, 0.0], [0.0, 10.88, 0.0], [0.0, 0.0, 31.119]], "sites_fractional": [["Si", 0.9614, 0.9623, 0.4228], ["Si", 0.2624, 0.2825, 0.4394], ["Si", 0.0116, 0.5327, 0.428], ["Si", 0.2404, 0.7257, 0.4392], ["Si", 0.5111, 0.0269, 0.4329], ["Si", 0.724, 0.228, 0.4388], ["Si", 0.4873, 0.4762, 0.4339], ["Si", 0.7562, 0.7691, 0.4405], ["Si", 0.123, 0.3801, 0.3922], ["Si", 0.3663, 0.136, 0.3939], ["Si", 0.1361, 0.874, 0.3956], ["Si", 0.3794, 0.6241, 0.3933], ["Si", 0.6288, 0.3706, 0.3919], ["Si", 0.8683, 0.1294, 0.3928], ["Si", 0.6218, 0.8781, 0.3943], ["Si", 0.863, 0.6376, 0.3913], ["Si", 0.0006, 0.2506, 0.3501], ["Si", 0.2511, 0.0037, 0.3504], ["Si", 0.0013, 0.7541, 0.3497], ["Si", 0.2513, 0.5018, 0.3489], ["Si", 0.4984, 0.2505, 0.3489], ["Si", 0.7479, 0.9975, 0.3491], ["Si", 0.501, 0.7518, 0.3502], ["Si", 0.7497, 0.5004, 0.3492], ["Si", 0.125, 0.125, 0.3059], ["Si", 0.375, 0.375, 0.3059], ["Si", 0.125, 0.625, 0.3059], ["Si", 0.375, 0.875, 0.3059], ["Si", 0.625, 0.125, 0.3059], ["Si", 0.875, 0.375, 0.3059], ["Si", 0.625, 0.625, 0.3059], ["Si", 0.875, 0.875, 0.3059], ["Si", 0.0, 0.0, 0.2622], ["Si", 0.25, 0.25, 0.2622], ["Si", 0.0, 0.5, 0.2622], ["Si", 0.25, 0.75, 0.2622], ["Si", 0.5, 0.0, 0.2622], ["Si", 0.75, 0.25, 0.2622], ["Si", 0.5, 0.5, 0.2622], ["Si", 0.75, 0.75, 0.2622], ["Si", 0.125, 0.375, 0.2185], ["Si", 0.375, 0.125, 0.2185], ["Si", 0.125, 0.875, 0.2185], ["Si", 0.375, 0.625, 0.2185], ["Si", 0.625, 0.375, 0.2185], ["Si", 0.875, 0.125, 0.2185], ["Si", 0.625, 0.875, 0.2185], ["Si", 0.875, 0.625, 0.2185], ["Si", 0.0, 0.25, 0.1748], ["Si", 0.25, 0.0, 0.1748], ["Si", 0.0, 0.75, 0.1748], ["Si", 0.25, 0.5, 0.1748], ["Si", 0.5, 0.25, 0.1748], ["Si", 0.75, 0.0, 0.1748], ["Si", 0.5, 0.75, 0.1748], ["Si", 0.75, 0.5, 0.1748], ["Si", 0.125, 0.125, 0.1311], ["Si", 0.375, 0.375, 0.1311], ["Si", 0.125, 0.625, 0.1311], ["Si", 0.375, 0.875, 0.1311], ["Si", 0.625, 0.125, 0.1311], ["Si", 0.875, 0.375, 0.1311], ["Si", 0.625, 0.625, 0.1311], ["Si", 0.875, 0.875, 0.1311], ["Si", 0.0017, 0.9983, 0.0863], ["Si", 0.2556, 0.2448, 0.0894], ["Si", 0.999, 0.5016, 0.0853], ["Si", 0.2494, 0.7507, 0.0846], ["Si", 0.5029, 0.9978, 0.0841], ["Si", 0.7512, 0.2489, 0.0854], ["Si", 0.4988, 0.5007, 0.0879], ["Si", 0.7519, 0.7505, 0.0847], ["Si", 0.1371, 0.3733, 0.0476], ["Si", 0.3706, 0.1225, 0.0417], ["Si", 0.123, 0.8753, 0.0391], ["Si", 0.378, 0.6231, 0.042], ["Si", 0.6206, 0.3762, 0.0435], ["Si", 0.8826, 0.1259, 0.0413], ["Si", 0.6329, 0.8781, 0.0375], ["Si", 0.8739, 0.624, 0.0379], ["Si", 0.0375, 0.2354, 0.0029], ["Si", 0.2277, 0.0205, 0.9943], ["Si", 0.9791, 0.7726, 0.9929], ["Si", 0.2687, 0.4766, 0.9993], ["Si", 0.4728, 0.2738, 0.0009], ["Si", 0.7832, 0.9897, 0.9924], ["Si", 0.524, 0.724, 0.9978], ["Si", 0.7219, 0.5129, 0.9963], ["Lu", 0.7179, 0.579, 0.6221], ["Al", 0.784, 0.1219, 0.8983], ["O", 0.8639, 0.7441, 0.8505], ["O", 0.6415, 0.1727, 0.8739], ["Al", 0.0939, 0.5913, 0.9245], ["Al", 0.0598, 0.5572, 0.5141], ["O", 0.5161, 0.0388, 0.6478], ["O", 0.8629, 0.0578, 0.6445], ["O", 0.0441, 0.4147, 0.5431], ["Al", 0.6131, 0.5105, 0.8002], ["O", 0.7521, 0.0614, 0.9478], ["O", 0.379, 0.3762, 0.4418], ["O", 0.4997, 0.9881, 0.903], ["O", 0.3651, 0.8083, 0.8723], ["O", 0.1094, 0.8511, 0.8502], ["O", 0.39, 0.0684, 0.7173], ["Al", 0.8846, 0.5823, 0.8561], ["Al", 0.8848, 0.3583, 0.6329], ["Lu", 0.2214, 0.6142, 0.735], ["O", 0.1251, 0.1367, 0.6093], ["O", 0.1904, 0.9165, 0.6134], ["O", 0.0032, 0.6962, 0.5264], ["O", 0.5619, 0.6709, 0.803], ["Al", 0.8924, 0.3816, 0.9304], ["Al", 0.4313, 0.7336, 0.7774], ["O", 0.3003, 0.7596, 0.4885], ["Al", 0.8647, 0.1462, 0.6916], ["Lu", 0.8051, 0.063, 0.7931], ["O", 0.7425, 0.5579, 0.8309], ["O", 0.914, 0.5132, 0.6223], ["O", 0.4322, 0.673, 0.7243], ["O", 0.74, 0.3805, 0.6605], ["O", 0.3137, 0.0236, 0.8283], ["Al", 0.1316, 0.4842, 0.8356], ["Al", 0.6183, 0.6077, 0.5166], ["O", 0.6252, 0.6208, 0.9815], ["O", 0.116, 0.1113, 0.8506], ["O", 0.2165, 0.969, 0.5316], ["O", 0.529, 0.1065, 0.7986], ["O", 0.7457, 0.1907, 0.7265], ["O", 0.8792, 0.8788, 0.9782], ["Al", 0.4573, 0.1627, 0.6801], ["Al", 0.2342, 0.0483, 0.5815], ["Lu", 0.8494, 0.391, 0.5303], ["Al", 0.7272, 0.7294, 0.8129], ["O", 0.6765, 0.8768, 0.6994], ["O", 0.1199, 0.3031, 0.7372], ["O", 0.9199, 0.2345, 0.8079], ["O", 0.9689, 0.8303, 0.6229], ["Al", 0.152, 0.982, 0.8182], ["O", 0.8698, 0.8724, 0.4495], ["O", 0.9985, 0.3264, 0.9646], ["Al", 0.5832, 0.3591, 0.6466], ["Al", 0.5098, 0.1452, 0.9107], ["O", 0.7994, 0.693, 0.6706], ["O", 0.9598, 0.2673, 0.6704], ["Al", 0.3819, 0.2681, 0.5989], ["Lu", 0.0633, 0.8452, 0.557], ["O", 0.6957, 0.8892, 0.8084], ["O", 0.1987, 0.5216, 0.9564], ["O", 0.2092, 0.2663, 0.4873], ["Al", 0.9129, 0.551, 0.7618], ["O", 0.7158, 0.5253, 0.5518], ["O", 0.5396, 0.5145, 0.6543], ["O", 0.1192, 0.6353, 0.4429], ["O", 0.7624, 0.443, 0.9523], ["O", 0.9835, 0.5309, 0.8138], ["Al", 0.9452, 0.8843, 0.8475], ["Al", 0.9677, 0.2774, 0.7561], ["O", 0.9509, 0.1152, 0.7384], ["O", 0.8467, 0.2684, 0.5862], ["O", 0.8578, 0.4029, 0.7446], ["O", 0.951, 0.0069, 0.571], ["Al", 0.5032, 0.773, 0.5876], ["O", 0.3104, 0.2248, 0.7887], ["O", 0.091, 0.0215, 0.6829], ["Al", 0.7966, 0.7814, 0.7193], ["O", 0.5476, 0.3794, 0.8167], ["O", 0.542, 0.5193, 0.4787], ["O", 0.1382, 0.3316, 0.8541], ["O", 0.444, 0.8913, 0.7687], ["O", 0.3366, 0.2398, 0.6529], ["O", 0.1862, 0.9892, 0.7625], ["O", 0.8585, 0.0188, 0.8626], ["Al", 0.3185, 0.6406, 0.5327], ["O", 0.5297, 0.212, 0.9586], ["O", 0.9344, 0.86, 0.7146], ["Lu", 0.7698, 0.8784, 0.6347], ["Al", 0.039, 0.9713, 0.7362], ["Al", 0.7048, 0.3484, 0.7209], ["Al", 0.3579, 0.9096, 0.5145], ["Al", 0.5272, 0.047, 0.5905], ["O", 0.8024, 0.6785, 0.763], ["O", 0.4063, 0.2182, 0.8724], ["O", 0.4209, 0.7908, 0.6364], ["O", 0.6582, 0.7548, 0.5989], ["O", 0.166, 0.6084, 0.8715], ["O", 0.5422, 0.2767, 0.6025], ["O", 0.1927, 0.6935, 0.6692], ["O", 0.6192, 0.1233, 0.4481], ["Lu", 0.5114, 0.94, 0.836], ["Al", 0.1977, 0.3715, 0.5304], ["O", 0.2798, 0.9668, 0.9492], ["O", 0.4785, 0.659, 0.5459], ["O", 0.1267, 0.1282, 0.9813], ["O", 0.9579, 0.5105, 0.9005], ["O", 0.9559, 0.4929, 0.4743], ["Lu", 0.4832, 0.8903, 0.6967], ["Al", 0.8327, 0.1059, 0.5878], ["O", 0.3802, 0.1178, 0.5764], ["O", 0.4583, 0.7734, 0.9554], ["O", 0.2994, 0.3701, 0.5712], ["O", 0.2198, 0.4819, 0.7899], ["Al", 0.531, 0.2336, 0.8337], ["Al", 0.392, 0.8803, 0.9233], ["Al", 0.2349, 0.7443, 0.8496], ["O", 0.467, 0.9086, 0.559], ["O", 0.6167, 0.4806, 0.7419], ["Al", 0.2619, 0.773, 0.6273], ["O", 0.2787, 0.714, 0.7949], ["O", 0.3729, 0.3765, 0.9835], ["O", 0.8864, 0.2533, 0.8938], ["O", 0.2243, 0.5279, 0.5101], ["Al", 0.0071, 0.2297, 0.8552], ["O", 0.3396, 0.4465, 0.7208], ["O", 0.5494, 0.2888, 0.6955], ["Al", 0.2638, 0.1919, 0.8448], ["Al", 0.483, 0.5197, 0.709], ["Lu", 0.9961, 0.6634, 0.6611], ["O", 0.6974, 0.7154, 0.4837], ["Al", 0.0346, 0.992, 0.63], ["O", 0.0328, 0.7211, 0.9474], ["Al", 0.3579, 0.0571, 0.7727], ["Lu", 0.1533, 0.2023, 0.6747], ["O", 0.2433, 0.7139, 0.5747], ["O", 0.7833, 0.2789, 0.4819], ["Al", 0.2607, 0.3539, 0.7603], ["O", 0.4375, 0.969, 0.4723], ["O", 0.027, 0.5935, 0.7255], ["O", 0.9724, 0.9496, 0.795], ["O", 0.6882, 0.0348, 0.5835]]}, "structure_after_r2scan": {"lattice_angstrom": [[10.88, 0.0, 0.0], [0.0, 10.88, 0.0], [0.0, 0.0, 31.119]], "sites_fractional": [["Si", 0.9602, 0.9579, 0.4239], ["Si", 0.2637, 0.2811, 0.4415], ["Si", 0.0084, 0.5313, 0.4293], ["Si", 0.2372, 0.7198, 0.4407], ["Si", 0.5117, 0.026, 0.4343], ["Si", 0.7235, 0.2229, 0.4402], ["Si", 0.4869, 0.4719, 0.4358], ["Si", 0.7562, 0.7692, 0.4423], ["Si", 0.123, 0.3791, 0.3944], ["Si", 0.3665, 0.1349, 0.3953], ["Si", 0.1377, 0.8716, 0.397], ["Si", 0.3781, 0.6199, 0.3951], ["Si", 0.6286, 0.368, 0.3936], ["Si", 0.8682, 0.1263, 0.3935], ["Si", 0.6211, 0.877, 0.3956], ["Si", 0.8614, 0.6366, 0.3924], ["Si", 0.0007, 0.2502, 0.3506], ["Si", 0.2515, 0.0033, 0.3509], ["Si", 0.9991, 0.7529, 0.3502], ["Si", 0.2499, 0.5001, 0.3496], ["Si", 0.4978, 0.2499, 0.3495], ["Si", 0.7464, 0.9951, 0.3492], ["Si", 0.4994, 0.7499, 0.351], ["Si", 0.7482, 0.4984, 0.3497], ["Si", 0.125, 0.125, 0.3059], ["Si", 0.375, 0.375, 0.3059], ["Si", 0.125, 0.625, 0.3059], ["Si", 0.375, 0.875, 0.3059], ["Si", 0.625, 0.125, 0.3059], ["Si", 0.875, 0.375, 0.3059], ["Si", 0.625, 0.625, 0.3059], ["Si", 0.875, 0.875, 0.3059], ["Si", 0.0, 0.0, 0.2622], ["Si", 0.25, 0.25, 0.2622], ["Si", 0.0, 0.5, 0.2622], ["Si", 0.25, 0.75, 0.2622], ["Si", 0.5, 0.0, 0.2622], ["Si", 0.75, 0.25, 0.2622], ["Si", 0.5, 0.5, 0.2622], ["Si", 0.75, 0.75, 0.2622], ["Si", 0.125, 0.375, 0.2185], ["Si", 0.375, 0.125, 0.2185], ["Si", 0.125, 0.875, 0.2185], ["Si", 0.375, 0.625, 0.2185], ["Si", 0.625, 0.375, 0.2185], ["Si", 0.875, 0.125, 0.2185], ["Si", 0.625, 0.875, 0.2185], ["Si", 0.875, 0.625, 0.2185], ["Si", 0.0, 0.25, 0.1748], ["Si", 0.25, 0.0, 0.1748], ["Si", 0.0, 0.75, 0.1748], ["Si", 0.25, 0.5, 0.1748], ["Si", 0.5, 0.25, 0.1748], ["Si", 0.75, 0.0, 0.1748], ["Si", 0.5, 0.75, 0.1748], ["Si", 0.75, 0.5, 0.1748], ["Si", 0.125, 0.125, 0.1311], ["Si", 0.375, 0.375, 0.1311], ["Si", 0.125, 0.625, 0.1311], ["Si", 0.375, 0.875, 0.1311], ["Si", 0.625, 0.125, 0.1311], ["Si", 0.875, 0.375, 0.1311], ["Si", 0.625, 0.625, 0.1311], ["Si", 0.875, 0.875, 0.1311], ["Si", 0.0017, 0.9975, 0.087], ["Si", 0.2555, 0.2448, 0.0902], ["Si", 0.9992, 0.5011, 0.0865], ["Si", 0.2502, 0.7496, 0.0858], ["Si", 0.5038, 0.9968, 0.0853], ["Si", 0.7515, 0.2482, 0.0864], ["Si", 0.4992, 0.4996, 0.0884], ["Si", 0.7524, 0.7501, 0.0851], ["Si", 0.1356, 0.3737, 0.0492], ["Si", 0.3712, 0.1203, 0.0438], ["Si", 0.1238, 0.8728, 0.041], ["Si", 0.3767, 0.6223, 0.0433], ["Si", 0.6213, 0.3733, 0.0447], ["Si", 0.8814, 0.1256, 0.0427], ["Si", 0.6324, 0.8781, 0.0386], ["Si", 0.8747, 0.6212, 0.0394], ["Si", 0.0368, 0.234, 0.0056], ["Si", 0.2281, 0.0187, 0.9979], ["Si", 0.9805, 0.7691, 0.9959], ["Si", 0.2682, 0.4749, 0.0017], ["Si", 0.4722, 0.2708, 0.0037], ["Si", 0.7845, 0.9873, 0.995], ["Si", 0.524, 0.7228, 0.0005], ["Si", 0.7226, 0.5109, 0.9989], ["Lu", 0.7222, 0.5766, 0.6225], ["Al", 0.7852, 0.1177, 0.8998], ["O", 0.8654, 0.7405, 0.8522], ["O", 0.6414, 0.1698, 0.8772], ["Al", 0.0945, 0.5886, 0.926], ["Al", 0.0627, 0.5536, 0.5134], ["O", 0.5213, 0.033, 0.6484], ["O", 0.8638, 0.0567, 0.645], ["O", 0.0433, 0.4103, 0.5431], ["Al", 0.6139, 0.5064, 0.8022], ["O", 0.7556, 0.0581, 0.95], ["O", 0.3806, 0.3729, 0.4485], ["O", 0.4988, 0.9843, 0.9053], ["O", 0.3637, 0.8047, 0.8748], ["O", 0.1101, 0.8484, 0.8514], ["O", 0.4013, 0.0632, 0.7193], ["Al", 0.8855, 0.5789, 0.8574], ["Al", 0.8864, 0.356, 0.6335], ["Lu", 0.2237, 0.6114, 0.7361], ["O", 0.1271, 0.1344, 0.6095], ["O", 0.1915, 0.9151, 0.6137], ["O", 0.0016, 0.6833, 0.534], ["O", 0.5624, 0.6669, 0.8051], ["Al", 0.892, 0.3783, 0.9317], ["Al", 0.4332, 0.7301, 0.7789], ["O", 0.2996, 0.7546, 0.4902], ["Al", 0.865, 0.1435, 0.692], ["Lu", 0.8063, 0.0591, 0.7928], ["O", 0.7424, 0.5554, 0.833], ["O", 0.9177, 0.5108, 0.625], ["O", 0.4355, 0.6714, 0.7257], ["O", 0.7417, 0.3796, 0.6615], ["O", 0.3143, 0.0196, 0.8293], ["Al", 0.1316, 0.4803, 0.8365], ["Al", 0.6202, 0.6062, 0.5173], ["O", 0.6255, 0.6193, 0.9853], ["O", 0.1169, 0.1079, 0.8512], ["O", 0.2182, 0.9644, 0.5321], ["O", 0.532, 0.1019, 0.8018], ["O", 0.7494, 0.19, 0.7283], ["O", 0.8804, 0.8758, 0.9824], ["Al", 0.4632, 0.1573, 0.6807], ["Al", 0.2349, 0.0462, 0.5809], ["Lu", 0.8494, 0.3905, 0.5296], ["Al", 0.7288, 0.7245, 0.814], ["O", 0.6845, 0.8773, 0.7022], ["O", 0.1215, 0.2963, 0.7382], ["O", 0.9213, 0.2292, 0.8081], ["O", 0.9705, 0.8288, 0.6238], ["Al", 0.1519, 0.9782, 0.8184], ["O", 0.8719, 0.8705, 0.4529], ["O", 0.9951, 0.3232, 0.9673], ["Al", 0.5843, 0.3589, 0.6473], ["Al", 0.5092, 0.1417, 0.913], ["O", 0.8025, 0.6914, 0.6716], ["O", 0.9597, 0.2664, 0.6722], ["Al", 0.3834, 0.2634, 0.6002], ["Lu", 0.0639, 0.8412, 0.557], ["O", 0.698, 0.8841, 0.8108], ["O", 0.1981, 0.5194, 0.9588], ["O", 0.209, 0.2592, 0.4894], ["Al", 0.9152, 0.5472, 0.7626], ["O", 0.7164, 0.5248, 0.5535], ["O", 0.5439, 0.5144, 0.6562], ["O", 0.1148, 0.6312, 0.4507], ["O", 0.764, 0.4408, 0.9551], ["O", 0.9834, 0.5273, 0.8152], ["Al", 0.9454, 0.881, 0.8481], ["Al", 0.9678, 0.2723, 0.7559], ["O", 0.9507, 0.1078, 0.7387], ["O", 0.8476, 0.2664, 0.5873], ["O", 0.8586, 0.3999, 0.7462], ["O", 0.9533, 0.0051, 0.5721], ["Al", 0.502, 0.7675, 0.589], ["O", 0.3128, 0.2214, 0.79], ["O", 0.0929, 0.0209, 0.6828], ["Al", 0.8035, 0.7779, 0.7203], ["O", 0.5504, 0.3763, 0.8203], ["O", 0.5453, 0.5168, 0.4802], ["O", 0.1378, 0.3288, 0.8559], ["O", 0.4471, 0.8874, 0.7709], ["O", 0.3409, 0.2334, 0.6547], ["O", 0.1888, 0.9853, 0.7629], ["O", 0.8605, 0.0163, 0.8638], ["Al", 0.3203, 0.6366, 0.5338], ["O", 0.5273, 0.2069, 0.9614], ["O", 0.9449, 0.8496, 0.7156], ["Lu", 0.7721, 0.8769, 0.6353], ["Al", 0.0437, 0.9672, 0.7357], ["Al", 0.706, 0.3464, 0.7216], ["Al", 0.3588, 0.9045, 0.5145], ["Al", 0.5284, 0.0387, 0.5907], ["O", 0.8057, 0.6752, 0.7643], ["O", 0.4055, 0.2132, 0.8744], ["O", 0.4221, 0.7887, 0.6383], ["O", 0.6557, 0.7531, 0.6025], ["O", 0.1661, 0.6045, 0.8729], ["O", 0.5422, 0.2791, 0.6033], ["O", 0.1948, 0.6957, 0.6711], ["O", 0.6173, 0.1216, 0.4521], ["Lu", 0.5128, 0.9354, 0.8382], ["Al", 0.1962, 0.3653, 0.5321], ["O", 0.2815, 0.964, 0.9533], ["O", 0.4801, 0.6529, 0.548], ["O", 0.1278, 0.1271, 0.9855], ["O", 0.9579, 0.5082, 0.9024], ["O", 0.9497, 0.4914, 0.4756], ["Lu", 0.4896, 0.8857, 0.6984], ["Al", 0.8336, 0.1042, 0.5874], ["O", 0.3827, 0.1127, 0.5783], ["O", 0.4579, 0.7713, 0.9581], ["O", 0.2879, 0.3603, 0.5758], ["O", 0.2189, 0.4772, 0.7907], ["Al", 0.5324, 0.2301, 0.8361], ["Al", 0.3905, 0.8774, 0.9255], ["Al", 0.235, 0.7408, 0.8509], ["O", 0.4664, 0.9028, 0.5603], ["O", 0.6163, 0.4759, 0.744], ["Al", 0.2636, 0.7727, 0.6284], ["O", 0.2804, 0.7107, 0.7964], ["O", 0.3725, 0.3741, 0.9873], ["O", 0.8874, 0.2499, 0.895], ["O", 0.2279, 0.5213, 0.5133], ["Al", 0.0071, 0.2261, 0.8557], ["O", 0.3423, 0.4445, 0.7223], ["O", 0.5534, 0.2851, 0.6961], ["Al", 0.265, 0.1869, 0.8454], ["Al", 0.4851, 0.5183, 0.7101], ["Lu", 0.9999, 0.6623, 0.662], ["O", 0.6994, 0.7173, 0.4864], ["Al", 0.0368, 0.9906, 0.6296], ["O", 0.0341, 0.717, 0.9505], ["Al", 0.3617, 0.0531, 0.774], ["Lu", 0.1544, 0.2018, 0.6738], ["O", 0.2479, 0.711, 0.5764], ["O", 0.7827, 0.2714, 0.484], ["Al", 0.2619, 0.3497, 0.7609], ["O", 0.4407, 0.9658, 0.4741], ["O", 0.0297, 0.589, 0.7265], ["O", 0.9741, 0.9461, 0.7959], ["O", 0.6898, 0.0308, 0.5846]]}, "definitions": "The barrier for holes is the channel's valence edge less the insulator's, and that for electrons is the insulator's conduction edge less the channel's. By our own rule, the glass's valence edge passes over one filled level for every 20 anions, which in oxides usually puts it 0.2 to 0.7 eV under the highest, and with nitrogen can put it further. Its conduction edge passes over up to as many empty levels that are spread over fewer than ten atoms.", "run_times": ["r²SCAN and HSE06 on the channel's crystal in our DFT code (8 atoms): 26 s on 16 vCPUs (Intel Xeon).", "melt, quench and vibrations of the glass with PET-MAD, 6 runs (115 atoms): 2,633 to 2,758 s each on 4 vCPUs (AMD EPYC).", "r²SCAN relaxation of the glass in our DFT code, 6 runs (115 atoms): 88 to 269 s each on 16 vCPUs (AMD EPYC).", "levels of the glass in our DFT code, once with HSE06 and twice with dielectric-dependent PBE0, 6 runs (115 atoms): 212 to 676 s each on 16 vCPUs (AMD EPYC, Intel Xeon).", "melt and quench of the insulator on the channel with PET-MAD, 10 runs (229 atoms): 524 to 1,152 s each on 16 vCPUs (AMD EPYC, Intel Xeon).", "r²SCAN relaxation of the stack in our DFT code, 10 runs (229 atoms): 95 to 261 s each on 16 vCPUs (AMD EPYC, Intel Xeon)."]}